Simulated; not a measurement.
{"material": "amorphous Al₀.₉Ba₀.₁O₁.₀₅N₀.₂₆ on GaN", "family": "amorphous insulators on GaN and silicon carbide", "design": {"channel": "GaN", "host": "Al", "guest": "Ba", "share": 0.1, "nitrogen": 0.2}, "what": "one periodic stack of amorphous Al₀.₉Ba₀.₁O₁.₀₅N₀.₂₆ and GaN(0001), with two interfaces", "formula": "Al51Ba6Ga120H18N137O66", "method": "Quenched from the melt with the learned potential PET-MAD, and partly relaxed in r²SCAN with the channel's inner planes held. The barriers use this stack's line-up, HSE06 edges for the channel, and dielectric-dependent PBE0 edges for the vibrating glass. The channel is two mirrored halves, whose backs are capped with hydrogen and face each other across a gap.", "check_against_measurements": {"summary": "Barriers for holes were compared with 18 photoemission values from three groups, mostly of simple oxides on GaN. A change of insulator within one group's values was 0.63 eV off, against 1.03 eV for predicting no change, but among the metal oxides alone it was hardly better than predicting no change. Barriers for electrons failed the same check (1.6 eV off, no better than no change), and oxynitrides, the interface's own dipole and the other properties are unchecked.", "properties": {"barrier for holes": {"bar": "missed, with an error in a change of 0.63 eV, where 0.5 was allowed and predicting no change gives 1.03", "least_change_taken_as_resolved": "0.65 eV"}}, "failed": {"barrier for electrons": "an error in a change of 1.63 eV, against a bar of 0.50 and 1.60 for predicting no change"}}, "known_limit": "Against 12 measured cases on GaN and SiC, ten of this method's conduction edges were within about 0.8 eV, as often high as low. MgO's was about 3 eV too low, and that of an oxide of Al and Ti 1.5 eV too high. So a change in the barrier for electrons between insulators was no better than predicting none.", "caveats": ["By our own rule, a cell is partly crystallised if its cations' strongest Bragg peak is over half a perfect crystal's. Glassy ones have 0.15 to 0.4 of it, and some lie between.", "The hybrid's gaps of these glasses can miss those of real films by about 2 eV either way. Silica's is 9.9 eV against a measured 8.9 (Afanas'ev and Stesmans, 2000), and MgO's barriers on GaN are 2.3 eV for holes and 0.1 for electrons, against a measured 1.2 and 2.8 (Supardan and colleagues, 2019)."], "against_photoemission": "This very pair wasn't compared. In the check's Al₂O₃ on GaN, the insulator's conduction edge over the channel's valence edge is 0.13 eV above the median of 3 series of measurements (whose values span 0.8 eV), and the barrier for holes is within 0.1 eV of the median of 2 series of measurements (whose values span 0.8 eV). Nitrogen moves the valence edge, and this design may miss by another amount.", "quench_ps": 13.8, "partly_crystallised": false, "strongest_bragg_peak_of_the_cations": 0.166, "barriers_ev": {"electrons": 2.927, "holes": -0.661}, "r2scan_gap_at_one_k_point_ev": 0.532, "largest_force_left_ev_angstrom": 0.114, "structure_from_learned_potential": {"lattice_angstrom": [[9.567, 5.524, 0.0], [-9.567, 5.524, 0.0], [0.0, 0.0, 47.938]], "sites_fractional": [["Ga", 0.9964, 0.5008, 0.5837], ["Ga", 0.1561, 0.835, 0.5856], ["Ga", 0.9962, 0.0002, 0.5888], ["Ga", 0.1603, 0.3334, 0.5838], ["Ga", 0.3239, 0.6665, 0.5858], ["Ga", 0.3257, 0.1653, 0.5877], ["Ga", 0.4926, 0.4984, 0.5858], ["Ga", 0.6647, 0.8321, 0.5763], ["Ga", 0.4918, 0.0005, 0.5849], ["Ga", 0.6617, 0.3337, 0.5856], ["Ga", 0.8316, 0.6678, 0.5854], ["Ga", 0.8303, 0.1701, 0.5839], ["N", 0.1616, 0.6707, 0.5719], ["N", 0.326, 0.9993, 0.5723], ["N", 0.1611, 0.1646, 0.5722], ["N", 0.3293, 0.5046, 0.5718], ["N", 0.4949, 0.8327, 0.5735], ["N", 0.4941, 0.3326, 0.5721], ["N", 0.6611, 0.6631, 0.5717], ["N", 0.8308, 0.0019, 0.5719], ["N", 0.6601, 0.1623, 0.5715], ["N", 0.8292, 0.5005, 0.5717], ["N", 0.9944, 0.8368, 0.5717], ["N", 0.995, 0.334, 0.5702], ["Ga", 0.1656, 0.6674, 0.531], ["Ga", 0.3316, 0.0006, 0.5314], ["Ga", 0.1665, 0.1659, 0.5317], ["Ga", 0.333, 0.5004, 0.5311], ["Ga", 0.4969, 0.8333, 0.5303], ["Ga", 0.4987, 0.3324, 0.5316], ["Ga", 0.6661, 0.6631, 0.5301], ["Ga", 0.8368, 0.003, 0.5303], ["Ga", 0.666, 0.1665, 0.5309], ["Ga", 0.8327, 0.4996, 0.5311], ["Ga", 0.9997, 0.8345, 0.5313], ["Ga", 0.0001, 0.3338, 0.5302], ["N", 0.0, 0.5, 0.5178], ["N", 0.1667, 0.8333, 0.5178], ["N", 0.0, 0.0, 0.5178], ["N", 0.1667, 0.3333, 0.5178], ["N", 0.3333, 0.6667, 0.5178], ["N", 0.3333, 0.1667, 0.5178], ["N", 0.5, 0.5, 0.5178], ["N", 0.6667, 0.8333, 0.5178], ["N", 0.5, 0.0, 0.5178], ["N", 0.6667, 0.3333, 0.5178], ["N", 0.8333, 0.6667, 0.5178], ["N", 0.8333, 0.1667, 0.5178], ["Ga", 0.0, 0.5, 0.4769], ["Ga", 0.1667, 0.8333, 0.4769], ["Ga", 0.0, 0.0, 0.4769], ["Ga", 0.1667, 0.3333, 0.4769], ["Ga", 0.3333, 0.6667, 0.4769], ["Ga", 0.3333, 0.1667, 0.4769], ["Ga", 0.5, 0.5, 0.4769], ["Ga", 0.6667, 0.8333, 0.4769], ["Ga", 0.5, 0.0, 0.4769], ["Ga", 0.6667, 0.3333, 0.4769], ["Ga", 0.8333, 0.6667, 0.4769], ["Ga", 0.8333, 0.1667, 0.4769], ["N", 0.1667, 0.6667, 0.4636], ["N", 0.3333, 1.0, 0.4636], ["N", 0.1667, 0.1667, 0.4636], ["N", 0.3333, 0.5, 0.4636], ["N", 0.5, 0.8333, 0.4636], ["N", 0.5, 0.3333, 0.4636], ["N", 0.6667, 0.6667, 0.4636], ["N", 0.8333, 1.0, 0.4636], ["N", 0.6667, 0.1667, 0.4636], ["N", 0.8333, 0.5, 0.4636], ["N", 0.0, 0.8333, 0.4636], ["N", 1.0, 0.3333, 0.4636], ["Ga", 0.1667, 0.6667, 0.4228], ["Ga", 0.3333, 1.0, 0.4228], ["Ga", 0.1667, 0.1667, 0.4228], ["Ga", 0.3333, 0.5, 0.4228], ["Ga", 0.5, 0.8333, 0.4228], ["Ga", 0.5, 0.3333, 0.4228], ["Ga", 0.6667, 0.6667, 0.4228], ["Ga", 0.8333, 1.0, 0.4228], ["Ga", 0.6667, 0.1667, 0.4228], ["Ga", 0.8333, 0.5, 0.4228], ["Ga", 0.0, 0.8333, 0.4228], ["Ga", 1.0, 0.3333, 0.4228], ["N", 0.0, 0.5, 0.4094], ["N", 0.1667, 0.8333, 0.4094], ["N", 0.0, 0.0, 0.4094], ["N", 0.1667, 0.3333, 0.4094], ["N", 0.3333, 0.6667, 0.4094], ["N", 0.3333, 0.1667, 0.4094], ["N", 0.5, 0.5, 0.4094], ["N", 0.6667, 0.8333, 0.4094], ["N", 0.5, 0.0, 0.4094], ["N", 0.6667, 0.3333, 0.4094], ["N", 0.8333, 0.6667, 0.4094], ["N", 0.8333, 0.1667, 0.4094], ["Ga", 0.0, 0.5, 0.3686], ["Ga", 0.1667, 0.8333, 0.3686], ["Ga", 0.0, 0.0, 0.3686], ["Ga", 0.1667, 0.3333, 0.3686], ["Ga", 0.3333, 0.6667, 0.3686], ["Ga", 0.3333, 0.1667, 0.3686], ["Ga", 0.5, 0.5, 0.3686], ["Ga", 0.6667, 0.8333, 0.3686], ["Ga", 0.5, 0.0, 0.3686], ["Ga", 0.6667, 0.3333, 0.3686], ["Ga", 0.8333, 0.6667, 0.3686], ["Ga", 0.8333, 0.1667, 0.3686], ["N", 0.1667, 0.6667, 0.3552], ["N", 0.3333, 1.0, 0.3552], ["N", 0.1667, 0.1667, 0.3552], ["N", 0.3333, 0.5, 0.3552], ["N", 0.5, 0.8333, 0.3552], ["N", 0.5, 0.3333, 0.3552], ["N", 0.6667, 0.6667, 0.3552], ["N", 0.8333, 1.0, 0.3552], ["N", 0.6667, 0.1667, 0.3552], ["N", 0.8333, 0.5, 0.3552], ["N", 0.0, 0.8333, 0.3552], ["N", 1.0, 0.3333, 0.3552], ["H", 0.3333, 1.0, 0.3339], ["H", 0.1667, 0.1667, 0.3339], ["H", 0.3333, 0.5, 0.3339], ["H", 0.5, 0.8333, 0.3339], ["H", 0.6667, 0.6667, 0.3339], ["H", 0.6667, 0.1667, 0.3339], ["H", 0.8333, 0.5, 0.3339], ["H", 0.0, 0.8333, 0.3339], ["H", 1.0, 0.3333, 0.3339], ["Ga", 0.0089, 0.5046, 0.0007], ["Ga", 0.184, 0.8404, 0.999], ["Ga", 0.0142, 0.0131, 0.0038], ["Ga", 0.1763, 0.3476, 0.9989], ["Ga", 0.3432, 0.6704, 0.999], ["Ga", 0.3403, 0.1751, 0.0004], ["Ga", 0.5118, 0.5056, 0.0011], ["Ga", 0.6807, 0.8361, 0.9982], ["Ga", 0.5175, 0.0092, 0.0003], ["Ga", 0.6713, 0.3359, 0.9996], ["Ga", 0.8523, 0.6761, 0.9995], ["Ga", 0.847, 0.1767, 0.0033], ["N", 0.1751, 0.6719, 0.0137], ["N", 0.3468, 0.0093, 0.0118], ["N", 0.1788, 0.1804, 0.0143], ["N", 0.3457, 0.5061, 0.0136], ["N", 0.5149, 0.8402, 0.0125], ["N", 0.5078, 0.3372, 0.0135], ["N", 0.6814, 0.6724, 0.0128], ["N", 0.8401, 0.0037, 0.0133], ["N", 0.6763, 0.1748, 0.0142], ["N", 0.8384, 0.503, 0.0121], ["N", 0.0168, 0.8438, 0.0135], ["N", 0.0123, 0.3431, 0.0151], ["Ga", 0.168, 0.6674, 0.0541], ["Ga", 0.3346, 0.0009, 0.0538], ["Ga", 0.169, 0.1697, 0.0547], ["Ga", 0.3343, 0.5006, 0.0541], ["Ga", 0.5018, 0.8337, 0.0536], ["Ga", 0.501, 0.3338, 0.0544], ["Ga", 0.6687, 0.6678, 0.054], ["Ga", 0.8328, 0.9994, 0.0545], ["Ga", 0.6671, 0.1676, 0.0547], ["Ga", 0.8337, 0.5001, 0.0538], ["Ga", 0.0024, 0.834, 0.0544], ["Ga", 0.0025, 0.3353, 0.055], ["N", 0.0, 0.5, 0.0675], ["N", 0.1667, 0.8333, 0.0675], ["N", 0.0, 0.0, 0.0675], ["N", 0.1667, 0.3333, 0.0675], ["N", 0.3333, 0.6667, 0.0675], ["N", 0.3333, 0.1667, 0.0675], ["N", 0.5, 0.5, 0.0675], ["N", 0.6667, 0.8333, 0.0675], ["N", 0.5, 0.0, 0.0675], ["N", 0.6667, 0.3333, 0.0675], ["N", 0.8333, 0.6667, 0.0675], ["N", 0.8333, 0.1667, 0.0675], ["Ga", 0.0, 0.5, 0.1084], ["Ga", 0.1667, 0.8333, 0.1084], ["Ga", 0.0, 0.0, 0.1084], ["Ga", 0.1667, 0.3333, 0.1084], ["Ga", 0.3333, 0.6667, 0.1084], ["Ga", 0.3333, 0.1667, 0.1084], ["Ga", 0.5, 0.5, 0.1084], ["Ga", 0.6667, 0.8333, 0.1084], ["Ga", 0.5, 0.0, 0.1084], ["Ga", 0.6667, 0.3333, 0.1084], ["Ga", 0.8333, 0.6667, 0.1084], ["Ga", 0.8333, 0.1667, 0.1084], ["N", 0.1667, 0.6667, 0.1217], ["N", 0.3333, 1.0, 0.1217], ["N", 0.1667, 0.1667, 0.1217], ["N", 0.3333, 0.5, 0.1217], ["N", 0.5, 0.8333, 0.1217], ["N", 0.5, 0.3333, 0.1217], ["N", 0.6667, 0.6667, 0.1217], ["N", 0.8333, 1.0, 0.1217], ["N", 0.6667, 0.1667, 0.1217], ["N", 0.8333, 0.5, 0.1217], ["N", 0.0, 0.8333, 0.1217], ["N", 1.0, 0.3333, 0.1217], ["Ga", 0.1667, 0.6667, 0.1625], ["Ga", 0.3333, 1.0, 0.1625], ["Ga", 0.1667, 0.1667, 0.1625], ["Ga", 0.3333, 0.5, 0.1625], ["Ga", 0.5, 0.8333, 0.1625], ["Ga", 0.5, 0.3333, 0.1625], ["Ga", 0.6667, 0.6667, 0.1625], ["Ga", 0.8333, 1.0, 0.1625], ["Ga", 0.6667, 0.1667, 0.1625], ["Ga", 0.8333, 0.5, 0.1625], ["Ga", 0.0, 0.8333, 0.1625], ["Ga", 1.0, 0.3333, 0.1625], ["N", 0.0, 0.5, 0.1759], ["N", 0.1667, 0.8333, 0.1759], ["N", 0.0, 0.0, 0.1759], ["N", 0.1667, 0.3333, 0.1759], ["N", 0.3333, 0.6667, 0.1759], ["N", 0.3333, 0.1667, 0.1759], ["N", 0.5, 0.5, 0.1759], ["N", 0.6667, 0.8333, 0.1759], ["N", 0.5, 0.0, 0.1759], ["N", 0.6667, 0.3333, 0.1759], ["N", 0.8333, 0.6667, 0.1759], ["N", 0.8333, 0.1667, 0.1759], ["Ga", 0.0, 0.5, 0.2167], ["Ga", 0.1667, 0.8333, 0.2167], ["Ga", 0.0, 0.0, 0.2167], ["Ga", 0.1667, 0.3333, 0.2167], ["Ga", 0.3333, 0.6667, 0.2167], ["Ga", 0.3333, 0.1667, 0.2167], ["Ga", 0.5, 0.5, 0.2167], ["Ga", 0.6667, 0.8333, 0.2167], ["Ga", 0.5, 0.0, 0.2167], ["Ga", 0.6667, 0.3333, 0.2167], ["Ga", 0.8333, 0.6667, 0.2167], ["Ga", 0.8333, 0.1667, 0.2167], ["N", 0.1667, 0.6667, 0.2301], ["N", 0.3333, 1.0, 0.2301], ["N", 0.1667, 0.1667, 0.2301], ["N", 0.3333, 0.5, 0.2301], ["N", 0.5, 0.8333, 0.2301], ["N", 0.5, 0.3333, 0.2301], ["N", 0.6667, 0.6667, 0.2301], ["N", 0.8333, 1.0, 0.2301], ["N", 0.6667, 0.1667, 0.2301], ["N", 0.8333, 0.5, 0.2301], ["N", 0.0, 0.8333, 0.2301], ["N", 1.0, 0.3333, 0.2301], ["H", 0.3333, 1.0, 0.2513], ["H", 0.1667, 0.1667, 0.2513], ["H", 0.3333, 0.5, 0.2513], ["H", 0.5, 0.8333, 0.2513], ["H", 0.6667, 0.6667, 0.2513], ["H", 0.6667, 0.1667, 0.2513], ["H", 0.8333, 0.5, 0.2513], ["H", 0.0, 0.8333, 0.2513], ["H", 1.0, 0.3333, 0.2513], ["Al", 0.4189, 0.3266, 0.7858], ["N", 0.1623, 0.3517, 0.9591], ["O", 0.6755, 0.2408, 0.8252], ["N", 0.0449, 0.6695, 0.9083], ["O", 0.4283, 0.0201, 0.7211], ["O", 0.4773, 0.1735, 0.6731], ["O", 0.8326, 0.1791, 0.7621], ["Al", 0.9771, 0.8327, 0.6411], ["O", 0.8829, 0.7572, 0.8688], ["O", 0.3568, 0.6801, 0.7621], ["Al", 0.5471, 0.5248, 0.8909], ["O", 0.0199, 0.5038, 0.8583], ["Al", 0.9878, 0.358, 0.9421], ["Ba", 0.2692, 0.9061, 0.8822], ["O", 0.854, 0.1873, 0.6232], ["N", 0.6696, 0.3107, 0.6239], ["Al", 0.9401, 0.8907, 0.8022], ["O", 0.114, 0.9547, 0.8148], ["N", 0.1045, 0.6709, 0.7917], ["O", 0.8394, 0.6881, 0.6226], ["O", 0.2781, 0.2882, 0.6706], ["Al", 0.2975, 0.1403, 0.6674], ["Al", 0.3206, 0.3401, 0.6354], ["Al", 0.8575, 0.2455, 0.6908], ["N", 0.9777, 0.9979, 0.6283], ["Al", 0.9209, 0.6067, 0.7858], ["Al", 0.1119, 0.5688, 0.8894], ["O", 0.3578, 0.2173, 0.7569], ["Al", 0.2366, 0.7362, 0.7629], ["Al", 0.7864, 0.6511, 0.8411], ["Al", 0.7157, 0.3907, 0.8069], ["N", 0.6479, 0.9811, 0.8098], ["O", 0.553, 0.1506, 0.7732], ["O", 0.3342, 0.2108, 0.9608], ["O", 0.8247, 0.2703, 0.9197], ["O", 0.1664, 0.199, 0.9121], ["O", 0.4668, 0.34, 0.9091], ["Al", 0.251, 0.8982, 0.7076], ["Al", 0.8081, 0.7794, 0.6995], ["Al", 0.2741, 0.3318, 0.7441], ["Ba", 0.4021, 0.6877, 0.7071], ["Al", 0.3082, 0.283, 0.8876], ["Al", 0.7232, 0.2599, 0.7567], ["Al", 0.7945, 0.8658, 0.8637], ["O", 0.6968, 0.2684, 0.7207], ["O", 0.9265, 0.7223, 0.9619], ["O", 0.1868, 0.4828, 0.8236], ["N", 0.4622, 0.5966, 0.9173], ["Al", 0.2538, 0.1152, 0.8299], ["Ba", 0.9264, 0.5501, 0.7166], ["Al", 0.3951, 0.8474, 0.9481], ["Al", 0.0053, 0.1737, 0.6382], ["O", 0.8483, 0.3764, 0.6712], ["Al", 0.4542, 0.6206, 0.7791], ["N", 0.346, 0.1835, 0.6276], ["N", 0.7897, 0.8106, 0.8266], ["O", 0.9822, 0.2075, 0.6727], ["O", 0.9048, 0.9149, 0.7234], ["Ba", 0.6621, 0.5196, 0.6607], ["Al", 0.0519, 0.0452, 0.8918], ["Al", 0.5046, 0.1688, 0.6362], ["Al", 0.37, 0.0608, 0.754], ["O", 0.3752, 0.0488, 0.8242], ["O", 0.9175, 0.7604, 0.6748], ["O", 0.2903, 0.6776, 0.6252], ["O", 0.1771, 0.0008, 0.6871], ["N", 0.3761, 0.4386, 0.8665], ["Al", 0.3328, 0.5614, 0.8469], ["O", 0.2198, 0.8287, 0.9596], ["Al", 0.5515, 0.0817, 0.8083], ["O", 0.191, 0.9678, 0.7372], ["O", 0.0013, 0.4795, 0.6226], ["Ba", 0.8448, 0.2281, 0.8612], ["Al", 0.0564, 0.6812, 0.9461], ["O", 0.5442, 0.0154, 0.9603], ["Al", 0.9061, 0.7163, 0.9026], ["O", 0.7538, 0.6597, 0.7271], ["O", 0.632, 0.5279, 0.8578], ["Al", 0.0895, 0.0246, 0.7196], ["Al", 0.8378, 0.3392, 0.6362], ["Al", 0.0001, 0.2413, 0.745], ["O", 0.8513, 0.2155, 0.9664], ["N", 0.2922, 0.2823, 0.8149], ["O", 0.9177, 0.0377, 0.8722], ["O", 0.4563, 0.9872, 0.625], ["O", 0.3191, 0.9126, 0.7771], ["O", 0.8457, 0.5604, 0.8211], ["Al", 0.7016, 0.1863, 0.9472], ["Al", 0.5699, 0.1348, 0.7002], ["O", 0.1924, 0.7362, 0.727], ["Al", 0.501, 0.3345, 0.9456], ["O", 0.4722, 0.4926, 0.6241], ["O", 0.6289, 0.2941, 0.9594], ["O", 0.3113, 0.4438, 0.7156], ["O", 0.6367, 0.7486, 0.7732], ["Al", 0.4683, 0.74, 0.8957], ["N", 0.475, 0.6252, 0.8193], ["N", 0.3626, 0.6795, 0.9609], ["O", 0.7332, 0.8104, 0.9592], ["O", 0.1301, 0.4669, 0.9162], ["O", 0.9042, 0.7539, 0.7773], ["O", 0.1424, 0.8371, 0.6256], ["O", 0.2138, 0.7709, 0.8387], ["O", 0.4156, 0.4588, 0.7666], ["O", 0.8893, 0.976, 0.7781], ["O", 0.0305, 0.0378, 0.9648], ["Al", 0.9182, 0.8747, 0.9486], ["O", 0.1866, 0.4893, 0.6734], ["O", 0.688, 0.0921, 0.684], ["O", 0.979, 0.3366, 0.7177], ["Ba", 0.6729, 0.9233, 0.6485], ["O", 0.304, 0.6523, 0.8754], ["O", 0.7162, 0.6196, 0.9139], ["O", 0.2184, 0.1162, 0.868], ["O", 0.9679, 0.1979, 0.8152], ["Al", 0.8257, 0.0836, 0.7933], ["Al", 0.2207, 0.8682, 0.8089], ["Al", 0.1089, 0.5944, 0.827], ["O", 0.6629, 0.756, 0.6807], ["Al", 0.7988, 0.7938, 0.7542], ["Al", 0.6161, 0.6508, 0.9401], ["Al", 0.1424, 0.3177, 0.8063], ["O", 0.0074, 0.5131, 0.9616], ["N", 0.1612, 0.3389, 0.6231], ["Al", 0.6349, 0.8064, 0.8103], ["Al", 0.2884, 0.5233, 0.9385], ["O", 0.551, 0.499, 0.9625], ["N", 0.8046, 0.4319, 0.7727], ["Al", 0.1606, 0.4989, 0.6387], ["Al", 0.1615, 0.3351, 0.6937], ["O", 0.4344, 0.8628, 0.9125], ["O", 0.3056, 0.8471, 0.6755], ["O", 0.6259, 0.7998, 0.8775], ["N", 0.1153, 0.196, 0.7236], ["Al", 0.4804, 0.4596, 0.8335], ["N", 0.9894, 0.8987, 0.9148], ["Al", 0.291, 0.8337, 0.6402], ["O", 0.5657, 0.4085, 0.8075], ["O", 0.1387, 0.3294, 0.7694], ["Al", 0.1693, 0.1951, 0.9492]]}, "structure_after_r2scan": {"lattice_angstrom": [[9.567, 5.524, 0.0], [-9.567, 5.524, 0.0], [0.0, 0.0, 47.938]], "sites_fractional": [["Ga", 0.994, 0.4977, 0.5844], ["Ga", 0.1538, 0.8318, 0.586], ["Ga", 0.9946, 0.9972, 0.5894], ["Ga", 0.1578, 0.3302, 0.5843], ["Ga", 0.3215, 0.6627, 0.5862], ["Ga", 0.324, 0.1628, 0.5881], ["Ga", 0.4903, 0.4949, 0.5865], ["Ga", 0.6634, 0.8299, 0.5769], ["Ga", 0.4898, 0.998, 0.5853], ["Ga", 0.6593, 0.3301, 0.5861], ["Ga", 0.8295, 0.6651, 0.5858], ["Ga", 0.8283, 0.1673, 0.5841], ["N", 0.1595, 0.6675, 0.572], ["N", 0.3241, 0.9966, 0.5724], ["N", 0.1597, 0.1623, 0.5723], ["N", 0.3275, 0.5018, 0.5719], ["N", 0.4928, 0.8299, 0.5735], ["N", 0.4925, 0.3303, 0.5722], ["N", 0.6588, 0.6603, 0.5719], ["N", 0.8296, 0.9996, 0.5719], ["N", 0.6582, 0.1593, 0.5715], ["N", 0.8275, 0.4979, 0.572], ["N", 0.9928, 0.8341, 0.5718], ["N", 0.9931, 0.3319, 0.5703], ["Ga", 0.1651, 0.667, 0.5314], ["Ga", 0.3312, 0.0004, 0.5317], ["Ga", 0.1663, 0.1656, 0.532], ["Ga", 0.3327, 0.5, 0.5315], ["Ga", 0.4966, 0.8331, 0.5306], ["Ga", 0.4986, 0.3322, 0.5319], ["Ga", 0.6658, 0.6627, 0.5306], ["Ga", 0.8366, 0.0029, 0.5307], ["Ga", 0.6658, 0.1662, 0.5312], ["Ga", 0.8325, 0.4994, 0.5315], ["Ga", 0.9996, 0.8343, 0.5316], ["Ga", 0.9999, 0.3337, 0.5305], ["N", 0.0, 0.5, 0.5178], ["N", 0.1667, 0.8333, 0.5178], ["N", 0.0, 0.0, 0.5178], ["N", 0.1667, 0.3333, 0.5178], ["N", 0.3333, 0.6667, 0.5178], ["N", 0.3333, 0.1667, 0.5178], ["N", 0.5, 0.5, 0.5178], ["N", 0.6667, 0.8333, 0.5178], ["N", 0.5, 0.0, 0.5178], ["N", 0.6667, 0.3333, 0.5178], ["N", 0.8333, 0.6667, 0.5178], ["N", 0.8333, 0.1667, 0.5178], ["Ga", 0.0, 0.5, 0.4769], ["Ga", 0.1667, 0.8333, 0.4769], ["Ga", 0.0, 0.0, 0.4769], ["Ga", 0.1667, 0.3333, 0.4769], ["Ga", 0.3333, 0.6667, 0.4769], ["Ga", 0.3333, 0.1667, 0.4769], ["Ga", 0.5, 0.5, 0.4769], ["Ga", 0.6667, 0.8333, 0.4769], ["Ga", 0.5, 0.0, 0.4769], ["Ga", 0.6667, 0.3333, 0.4769], ["Ga", 0.8333, 0.6667, 0.4769], ["Ga", 0.8333, 0.1667, 0.4769], ["N", 0.1667, 0.6667, 0.4636], ["N", 0.3333, 1.0, 0.4636], ["N", 0.1667, 0.1667, 0.4636], ["N", 0.3333, 0.5, 0.4636], ["N", 0.5, 0.8333, 0.4636], ["N", 0.5, 0.3333, 0.4636], ["N", 0.6667, 0.6667, 0.4636], ["N", 0.8333, 1.0, 0.4636], ["N", 0.6667, 0.1667, 0.4636], ["N", 0.8333, 0.5, 0.4636], ["N", 0.0, 0.8333, 0.4636], ["N", 1.0, 0.3333, 0.4636], ["Ga", 0.1667, 0.6667, 0.4228], ["Ga", 0.3333, 1.0, 0.4228], ["Ga", 0.1667, 0.1667, 0.4228], ["Ga", 0.3333, 0.5, 0.4228], ["Ga", 0.5, 0.8333, 0.4228], ["Ga", 0.5, 0.3333, 0.4228], ["Ga", 0.6667, 0.6667, 0.4228], ["Ga", 0.8333, 1.0, 0.4228], ["Ga", 0.6667, 0.1667, 0.4228], ["Ga", 0.8333, 0.5, 0.4228], ["Ga", 0.0, 0.8333, 0.4228], ["Ga", 1.0, 0.3333, 0.4228], ["N", 0.0, 0.5, 0.4094], ["N", 0.1667, 0.8333, 0.4094], ["N", 0.0, 0.0, 0.4094], ["N", 0.1667, 0.3333, 0.4094], ["N", 0.3333, 0.6667, 0.4094], ["N", 0.3333, 0.1667, 0.4094], ["N", 0.5, 0.5, 0.4094], ["N", 0.6667, 0.8333, 0.4094], ["N", 0.5, 0.0, 0.4094], ["N", 0.6667, 0.3333, 0.4094], ["N", 0.8333, 0.6667, 0.4094], ["N", 0.8333, 0.1667, 0.4094], ["Ga", 0.0, 0.5, 0.3686], ["Ga", 0.1667, 0.8333, 0.3686], ["Ga", 0.0, 0.0, 0.3686], ["Ga", 0.1667, 0.3333, 0.3686], ["Ga", 0.3333, 0.6667, 0.3686], ["Ga", 0.3333, 0.1667, 0.3686], ["Ga", 0.5, 0.5, 0.3686], ["Ga", 0.6667, 0.8333, 0.3686], ["Ga", 0.5, 0.0, 0.3686], ["Ga", 0.6667, 0.3333, 0.3686], ["Ga", 0.8333, 0.6667, 0.3686], ["Ga", 0.8333, 0.1667, 0.3686], ["N", 0.1667, 0.6667, 0.3552], ["N", 0.3333, 1.0, 0.3552], ["N", 0.1667, 0.1667, 0.3552], ["N", 0.3333, 0.5, 0.3552], ["N", 0.5, 0.8333, 0.3552], ["N", 0.5, 0.3333, 0.3552], ["N", 0.6667, 0.6667, 0.3552], ["N", 0.8333, 1.0, 0.3552], ["N", 0.6667, 0.1667, 0.3552], ["N", 0.8333, 0.5, 0.3552], ["N", 0.0, 0.8333, 0.3552], ["N", 1.0, 0.3333, 0.3552], ["H", 0.3333, 1.0, 0.3339], ["H", 0.1667, 0.1667, 0.3339], ["H", 0.3333, 0.5, 0.3339], ["H", 0.5, 0.8333, 0.3339], ["H", 0.6667, 0.6667, 0.3339], ["H", 0.6667, 0.1667, 0.3339], ["H", 0.8333, 0.5, 0.3339], ["H", 0.0, 0.8333, 0.3339], ["H", 1.0, 0.3333, 0.3339], ["Ga", 0.0071, 0.5025, 0.0004], ["Ga", 0.1814, 0.838, 0.9986], ["Ga", 0.0119, 0.0106, 0.0033], ["Ga", 0.174, 0.3448, 0.9986], ["Ga", 0.3406, 0.6678, 0.9988], ["Ga", 0.338, 0.1729, 0.0001], ["Ga", 0.51, 0.5035, 0.0008], ["Ga", 0.6782, 0.8332, 0.9978], ["Ga", 0.5153, 0.007, 0.9998], ["Ga", 0.6691, 0.3338, 0.9992], ["Ga", 0.8502, 0.6738, 0.9993], ["Ga", 0.8447, 0.1747, 0.0032], ["N", 0.1729, 0.6702, 0.0137], ["N", 0.3447, 0.0072, 0.0117], ["N", 0.1767, 0.1778, 0.0142], ["N", 0.344, 0.5038, 0.0135], ["N", 0.5131, 0.8385, 0.0124], ["N", 0.5059, 0.335, 0.0135], ["N", 0.6796, 0.6703, 0.0129], ["N", 0.8381, 0.0017, 0.0133], ["N", 0.6738, 0.1728, 0.0142], ["N", 0.8365, 0.5009, 0.0122], ["N", 0.0149, 0.842, 0.0136], ["N", 0.0105, 0.3414, 0.0151], ["Ga", 0.1676, 0.6672, 0.0539], ["Ga", 0.3344, 0.0006, 0.0534], ["Ga", 0.1687, 0.1695, 0.0545], ["Ga", 0.3341, 0.5003, 0.0538], ["Ga", 0.5018, 0.8336, 0.0533], ["Ga", 0.5007, 0.3335, 0.0542], ["Ga", 0.6685, 0.6675, 0.0538], ["Ga", 0.8325, 0.9991, 0.0543], ["Ga", 0.6667, 0.1674, 0.0545], ["Ga", 0.8334, 0.4999, 0.0536], ["Ga", 0.0023, 0.8339, 0.0542], ["Ga", 0.0024, 0.3353, 0.0548], ["N", 0.0, 0.5, 0.0675], ["N", 0.1667, 0.8333, 0.0675], ["N", 0.0, 0.0, 0.0675], ["N", 0.1667, 0.3333, 0.0675], ["N", 0.3333, 0.6667, 0.0675], ["N", 0.3333, 0.1667, 0.0675], ["N", 0.5, 0.5, 0.0675], ["N", 0.6667, 0.8333, 0.0675], ["N", 0.5, 0.0, 0.0675], ["N", 0.6667, 0.3333, 0.0675], ["N", 0.8333, 0.6667, 0.0675], ["N", 0.8333, 0.1667, 0.0675], ["Ga", 0.0, 0.5, 0.1084], ["Ga", 0.1667, 0.8333, 0.1084], ["Ga", 0.0, 0.0, 0.1084], ["Ga", 0.1667, 0.3333, 0.1084], ["Ga", 0.3333, 0.6667, 0.1084], ["Ga", 0.3333, 0.1667, 0.1084], ["Ga", 0.5, 0.5, 0.1084], ["Ga", 0.6667, 0.8333, 0.1084], ["Ga", 0.5, 0.0, 0.1084], ["Ga", 0.6667, 0.3333, 0.1084], ["Ga", 0.8333, 0.6667, 0.1084], ["Ga", 0.8333, 0.1667, 0.1084], ["N", 0.1667, 0.6667, 0.1217], ["N", 0.3333, 1.0, 0.1217], ["N", 0.1667, 0.1667, 0.1217], ["N", 0.3333, 0.5, 0.1217], ["N", 0.5, 0.8333, 0.1217], ["N", 0.5, 0.3333, 0.1217], ["N", 0.6667, 0.6667, 0.1217], ["N", 0.8333, 1.0, 0.1217], ["N", 0.6667, 0.1667, 0.1217], ["N", 0.8333, 0.5, 0.1217], ["N", 0.0, 0.8333, 0.1217], ["N", 1.0, 0.3333, 0.1217], ["Ga", 0.1667, 0.6667, 0.1625], ["Ga", 0.3333, 1.0, 0.1625], ["Ga", 0.1667, 0.1667, 0.1625], ["Ga", 0.3333, 0.5, 0.1625], ["Ga", 0.5, 0.8333, 0.1625], ["Ga", 0.5, 0.3333, 0.1625], ["Ga", 0.6667, 0.6667, 0.1625], ["Ga", 0.8333, 1.0, 0.1625], ["Ga", 0.6667, 0.1667, 0.1625], ["Ga", 0.8333, 0.5, 0.1625], ["Ga", 0.0, 0.8333, 0.1625], ["Ga", 1.0, 0.3333, 0.1625], ["N", 0.0, 0.5, 0.1759], ["N", 0.1667, 0.8333, 0.1759], ["N", 0.0, 0.0, 0.1759], ["N", 0.1667, 0.3333, 0.1759], ["N", 0.3333, 0.6667, 0.1759], ["N", 0.3333, 0.1667, 0.1759], ["N", 0.5, 0.5, 0.1759], ["N", 0.6667, 0.8333, 0.1759], ["N", 0.5, 0.0, 0.1759], ["N", 0.6667, 0.3333, 0.1759], ["N", 0.8333, 0.6667, 0.1759], ["N", 0.8333, 0.1667, 0.1759], ["Ga", 0.0, 0.5, 0.2167], ["Ga", 0.1667, 0.8333, 0.2167], ["Ga", 0.0, 0.0, 0.2167], ["Ga", 0.1667, 0.3333, 0.2167], ["Ga", 0.3333, 0.6667, 0.2167], ["Ga", 0.3333, 0.1667, 0.2167], ["Ga", 0.5, 0.5, 0.2167], ["Ga", 0.6667, 0.8333, 0.2167], ["Ga", 0.5, 0.0, 0.2167], ["Ga", 0.6667, 0.3333, 0.2167], ["Ga", 0.8333, 0.6667, 0.2167], ["Ga", 0.8333, 0.1667, 0.2167], ["N", 0.1667, 0.6667, 0.2301], ["N", 0.3333, 1.0, 0.2301], ["N", 0.1667, 0.1667, 0.2301], ["N", 0.3333, 0.5, 0.2301], ["N", 0.5, 0.8333, 0.2301], ["N", 0.5, 0.3333, 0.2301], ["N", 0.6667, 0.6667, 0.2301], ["N", 0.8333, 1.0, 0.2301], ["N", 0.6667, 0.1667, 0.2301], ["N", 0.8333, 0.5, 0.2301], ["N", 0.0, 0.8333, 0.2301], ["N", 1.0, 0.3333, 0.2301], ["H", 0.3333, 1.0, 0.2513], ["H", 0.1667, 0.1667, 0.2513], ["H", 0.3333, 0.5, 0.2513], ["H", 0.5, 0.8333, 0.2513], ["H", 0.6667, 0.6667, 0.2513], ["H", 0.6667, 0.1667, 0.2513], ["H", 0.8333, 0.5, 0.2513], ["H", 0.0, 0.8333, 0.2513], ["H", 1.0, 0.3333, 0.2513], ["Al", 0.4082, 0.3138, 0.7857], ["N", 0.1591, 0.3469, 0.9591], ["O", 0.6633, 0.2285, 0.825], ["N", 0.0402, 0.663, 0.908], ["O", 0.4196, 0.0106, 0.7211], ["O", 0.4705, 0.1684, 0.6734], ["O", 0.823, 0.1661, 0.762], ["Al", 0.973, 0.827, 0.6418], ["O", 0.8746, 0.7455, 0.8683], ["O", 0.3466, 0.666, 0.7622], ["Al", 0.5385, 0.517, 0.8903], ["O", 0.0111, 0.4914, 0.8586], ["Al", 0.9851, 0.3546, 0.9416], ["Ba", 0.271, 0.8995, 0.8802], ["O", 0.8503, 0.1819, 0.6231], ["N", 0.6644, 0.3028, 0.6241], ["Al", 0.9295, 0.8773, 0.8016], ["O", 0.1035, 0.9422, 0.8144], ["N", 0.0944, 0.6581, 0.7913], ["O", 0.8353, 0.6843, 0.6229], ["O", 0.2652, 0.2771, 0.6705], ["Al", 0.2898, 0.1329, 0.6679], ["Al", 0.315, 0.3343, 0.636], ["Al", 0.8439, 0.2382, 0.692], ["N", 0.9751, 0.993, 0.6288], ["Al", 0.9103, 0.5936, 0.7858], ["Al", 0.1056, 0.5614, 0.889], ["O", 0.346, 0.2028, 0.7571], ["Al", 0.228, 0.7235, 0.7629], ["Al", 0.7757, 0.6386, 0.8408], ["Al", 0.7045, 0.3784, 0.8064], ["N", 0.6389, 0.9693, 0.81], ["O", 0.544, 0.1378, 0.7729], ["O", 0.3304, 0.2062, 0.9609], ["O", 0.8223, 0.2669, 0.9197], ["O", 0.1597, 0.19, 0.9118], ["O", 0.4595, 0.3315, 0.909], ["Al", 0.2426, 0.8875, 0.7078], ["Al", 0.8007, 0.7693, 0.6994], ["Al", 0.264, 0.3194, 0.744], ["Ba", 0.3951, 0.6768, 0.7079], ["Al", 0.301, 0.2729, 0.887], ["Al", 0.7151, 0.2469, 0.7569], ["Al", 0.7879, 0.8557, 0.8631], ["O", 0.6949, 0.2549, 0.7202], ["O", 0.9253, 0.7189, 0.9624], ["O", 0.1756, 0.4705, 0.8235], ["N", 0.4567, 0.5897, 0.9174], ["Al", 0.2437, 0.1027, 0.8294], ["Ba", 0.9206, 0.5425, 0.7182], ["Al", 0.3921, 0.8428, 0.9475], ["Al", 0.0001, 0.168, 0.6389], ["O", 0.8397, 0.3705, 0.6716], ["Al", 0.4442, 0.6065, 0.7791], ["N", 0.3417, 0.1782, 0.6279], ["N", 0.7796, 0.7981, 0.8262], ["O", 0.9695, 0.2001, 0.6729], ["O", 0.8953, 0.9031, 0.7234], ["Ba", 0.6615, 0.5099, 0.6618], ["Al", 0.0459, 0.0353, 0.8912], ["Al", 0.499, 0.162, 0.6368], ["Al", 0.3607, 0.0483, 0.7542], ["O", 0.3644, 0.035, 0.8242], ["O", 0.9123, 0.7511, 0.675], ["O", 0.2854, 0.6712, 0.6252], ["O", 0.1701, 0.9905, 0.6869], ["N", 0.367, 0.4297, 0.8667], ["Al", 0.3231, 0.5509, 0.8465], ["O", 0.2176, 0.825, 0.9597], ["Al", 0.5424, 0.0685, 0.808], ["O", 0.1804, 0.9538, 0.7372], ["O", 0.9952, 0.4736, 0.6231], ["Ba", 0.8358, 0.2181, 0.8601], ["Al", 0.0535, 0.6776, 0.9455], ["O", 0.5413, 0.0125, 0.9601], ["Al", 0.9001, 0.7077, 0.902], ["O", 0.7417, 0.6464, 0.7263], ["O", 0.6224, 0.5153, 0.8577], ["Al", 0.0804, 0.0134, 0.7199], ["Al", 0.8325, 0.331, 0.6369], ["Al", 0.9912, 0.2287, 0.745], ["O", 0.8476, 0.2132, 0.9665], ["N", 0.283, 0.2713, 0.8151], ["O", 0.9105, 0.0272, 0.8721], ["O", 0.4505, 0.9807, 0.6251], ["O", 0.3105, 0.8998, 0.7771], ["O", 0.8362, 0.5477, 0.821], ["Al", 0.6993, 0.1842, 0.9468], ["Al", 0.5603, 0.1241, 0.7003], ["O", 0.1866, 0.7253, 0.7268], ["Al", 0.4965, 0.3307, 0.9452], ["O", 0.4679, 0.4853, 0.6246], ["O", 0.6252, 0.2907, 0.9595], ["O", 0.3003, 0.4333, 0.7157], ["O", 0.6253, 0.7349, 0.7729], ["Al", 0.463, 0.7319, 0.8951], ["N", 0.465, 0.613, 0.8191], ["N", 0.3597, 0.6755, 0.961], ["O", 0.7296, 0.804, 0.9595], ["O", 0.1264, 0.4626, 0.9163], ["O", 0.8927, 0.7398, 0.7769], ["O", 0.1379, 0.83, 0.6257], ["O", 0.2013, 0.7575, 0.8385], ["O", 0.4062, 0.4455, 0.7663], ["O", 0.8784, 0.9627, 0.7777], ["O", 0.027, 0.0324, 0.9647], ["Al", 0.9143, 0.8687, 0.9482], ["O", 0.1784, 0.4811, 0.6736], ["O", 0.6767, 0.083, 0.6829], ["O", 0.9738, 0.3281, 0.7178], ["Ba", 0.6671, 0.9148, 0.6488], ["O", 0.298, 0.645, 0.8753], ["O", 0.7106, 0.6111, 0.9139], ["O", 0.2109, 0.1051, 0.8678], ["O", 0.9575, 0.1859, 0.815], ["Al", 0.8155, 0.0701, 0.7931], ["Al", 0.2091, 0.8542, 0.8085], ["Al", 0.0967, 0.5811, 0.8268], ["O", 0.657, 0.7453, 0.6797], ["Al", 0.7869, 0.78, 0.7541], ["Al", 0.612, 0.6449, 0.9395], ["Al", 0.1324, 0.3059, 0.8063], ["O", 0.0059, 0.5102, 0.9616], ["N", 0.156, 0.3335, 0.6234], ["Al", 0.6242, 0.7943, 0.8101], ["Al", 0.285, 0.5191, 0.9382], ["O", 0.5466, 0.4942, 0.9626], ["N", 0.7952, 0.4189, 0.7725], ["Al", 0.1546, 0.4926, 0.6392], ["Al", 0.1473, 0.3257, 0.6945], ["O", 0.4324, 0.8569, 0.9123], ["O", 0.2998, 0.8384, 0.6756], ["O", 0.6202, 0.7884, 0.8775], ["N", 0.1051, 0.1841, 0.7235], ["Al", 0.4697, 0.4468, 0.8334], ["N", 0.9842, 0.89, 0.9146], ["Al", 0.2864, 0.8268, 0.6405], ["O", 0.5551, 0.3962, 0.8073], ["O", 0.1294, 0.3169, 0.7695], ["Al", 0.1648, 0.1895, 0.9485]]}, "definitions": "The barrier for holes is the channel's valence edge less the insulator's, and that for electrons is the insulator's conduction edge less the channel's. By our own rule, the glass's valence edge passes over one filled level for every 20 anions, which in oxides usually puts it 0.2 to 0.7 eV under the highest, and with nitrogen can put it further. Its conduction edge passes over up to as many empty levels that are spread over fewer than ten atoms.", "run_times": ["r²SCAN and HSE06 on the channel's crystal (4 atoms): 11 s on 16 vCPUs (Intel Xeon).", "melt, quench and vibrations of the glass with PET-MAD, 6 runs (123 atoms): 1,304 to 2,643 s each on 4 vCPUs (AMD EPYC, Intel Xeon).", "r²SCAN relaxation of the glass in the DFT code, 6 runs (123 atoms): 203 to 426 s each on 16 vCPUs (AMD EPYC, Intel Xeon).", "levels of the glass in the DFT code, once with HSE06 and twice with dielectric-dependent PBE0, 6 runs (123 atoms): 145 to 244 s each on 16 vCPUs (AMD EPYC).", "melt and quench of the insulator on the channel with PET-MAD, 10 runs (308 atoms): 879 to 1,975 s each on 16 vCPUs (AMD EPYC, Intel Xeon).", "r²SCAN relaxation of the stack in the DFT code, 10 runs (398 atoms): 389 to 859 s each on 16 vCPUs (AMD EPYC, Intel Xeon)."]}